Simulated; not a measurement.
{"formula": "Ba7Cr(BO3)6", "space_group": "P-1", "property": "lattice thermal conductivity", "of": {"temperature_K": 600}, "method": {"name": "the phonons' Boltzmann equation with three-phonon, four-phonon and isotope scattering but none by spins, and wave-like tunnelling between branches, on forces from r²SCAN+U", "program": "The DFT code, phono3py 4.13 and FourPhonon 1.3, with our own scripts for the force constants", "known_error": "In our test of r²SCAN near 300 K on 7 crystals with such strongly damped phonons, it was typically a factor of 1.4 from the measured value, and mostly too low. None of those was a metal or a magnet, or held hydrogen."}, "notes": ["The crystal is taken as perfectly ordered, and any mixing of its elements on one kind of site, as in a solid solution, would usually lower the conductivity, and greatly if their masses differ widely.", "The conductivity is a mean over directions, for the perfect lattice as it is at 0 K, whether or not that survives to this temperature.", "The force constants were fitted to the forces in 142 randomly displaced supercells, with Born charges found by perturbation theory with PBEsol+U, on the crystal as relaxed in that, with a U of 2.8 eV on Cr.", "The forces are those of the ferromagnetic state that was calculated, at 0 K. Heat that the spins carry is left out, and so is their scattering of phonons. That scattering would lower the lattice's part, above all where the spins are disordered. In our test at 300 K, MnF₂, MnO and MnTe, and NiO and Fe₂O₃ with a U, came out at 0.7 to 1.4 times their measured conductivities, but Cr₂O₃ at 3.4 times.", "The strongest bonds set the cubic forces' share, which says little of a loosely held atom.", "The carriers' medians are weighted by the heat that each mode carries, and that of the free path needn't be the product of the other two. These medians follow whichever modes still carry the heat, so more scattering can raise them.", "Branches are counted from the lowest at each wavevector.", "The phonons' mesh has 125 wavevectors, and a listed mode's share of the heat is that of all its equivalent wavevectors together. The modes nearest Γ also stand for the longer waves that the mesh misses, so their shares, and those of the lowest frequencies, depend on the mesh. The four-phonon rates are sampled at random, so the lifetime and share of a mode that is scattered mostly that way can be far off.", "Tunnelling between branches is in the conductivity, and is left out of the shares of the heat and of the medians.", "An element's sites are numbered in the order in which the structure lists them.", "The heat capacity and the diffusivity too are the vibrations' alone.", "Wavevectors q are in the reciprocal axes of the conventional cell.", "The remaining notes are on the crystal's structure and ground state.", "The crystal's structure is within 0.1 Å of space group R-3.", "r²SCAN+U can choose the wrong magnetic order, or give one to a crystal that really has none.", "With a U, an order of the d orbitals can distort a crystal far more than it really does."], "caution": "Some of these results are doubtful; see the notes after them.", "structure": {"cell": {"a": 8.132, "b": 8.139, "c": 8.207, "alpha": 106.04, "beta": 105.63, "gamma": 105.66}, "sites": [["Ba", "1a", 0, 0, 0], ["Ba", "2i", 0.1707, 0.6593, 0.2667], ["Ba", "2i", 0.2681, 0.172, 0.6627], ["Ba", "2i", 0.3399, 0.729, 0.8281], ["Cr", "1h", 0.5, 0.5, 0.5], ["B", "2i", 0.0664, 0.314, 0.3851], ["B", "2i", 0.3138, 0.3842, 0.0657], ["B", "2i", 0.3817, 0.067, 0.3129], ["O", "2i", 0.002, 0.3106, 0.2119], ["O", "2i", 0.0432, 0.7774, 0.5426], ["O", "2i", 0.2077, 0.0022, 0.3106], ["O", "2i", 0.218, 0.4535, 0.9551], ["O", "2i", 0.2526, 0.4248, 0.4998], ["O", "2i", 0.3105, 0.2086, 0.0009], ["O", "2i", 0.4255, 0.5005, 0.2481], ["O", "2i", 0.4562, 0.96, 0.2212], ["O", "2i", 0.4928, 0.2533, 0.4274]], "relaxed_in": "r²SCAN+U (U = 1 eV on Cr)", "starting_structure": "a guess, made by putting other elements into another crystal's structure, and relaxing or resizing it with learned potentials"}, "values": {"conductivity_W_per_m_K": 0.83, "conductivity_by_axis_W_per_m_K": {"a": 0.79, "b": 0.8, "c": 0.83}, "principal_conductivities_W_per_m_K": [0.77, 0.81, 0.89], "isotopically_pure_conductivity_W_per_m_K": 0.83, "conductivity_in_100_nm_grains_W_per_m_K": 0.79, "conductivity_by_axis_within_one_100_nm_grain_W_per_m_K": {"a": 0.76, "b": 0.77, "c": 0.79}, "frequency_below_which_heat_is_carried_in_100_nm_grains_cm-1": {"50%": 43, "90%": 162}, "percent_of_heat_by_the_lowest_three_branches_in_100_nm_grains": 68, "lattice_thermal_diffusivity_mm2_per_s": 0.33, "isochoric_heat_capacity_MJ_per_m3_K": 2.48, "heat_carriers": {"median_free_path_nm": 8.5, "median_speed_km_per_s": 2.0, "median_lifetime_ps": 3.4, "percent_of_heat_capacity_that_carries_half_the_heat": 0.42}, "frequency_below_which_heat_is_carried_cm-1": {"50%": 43, "90%": 142}, "percent_of_heat_by_frequency_cm-1": {"0 to 50": 70, "50 to 100": 15, "100 to 150": 5, "150 to 200": 2, "200 to 250": 1, "250 to 300": 2, "over 300": 4}, "percent_of_heat_by_branch": {"1": 21, "2": 29, "3": 21, "4": 3, "5": 1, "6": 1, "7 to 96": 25}, "modes_that_carry_the_most_heat": [{"branch": 3, "at": "q = (0, 0, 1/5)", "equivalent_wavevectors": 2, "frequency_cm-1": 43, "speed_km_per_s": 3.8, "lifetime_ps": 4.4, "percent_of_heat": 4.1}, {"branch": 3, "at": "q = (1/5, 0, 0)", "equivalent_wavevectors": 2, "frequency_cm-1": 43, "speed_km_per_s": 3.8, "lifetime_ps": 4.1, "percent_of_heat": 3.8}, {"branch": 2, "at": "q = (0, 0, 1/5)", "equivalent_wavevectors": 2, "frequency_cm-1": 24, "speed_km_per_s": 2.3, "lifetime_ps": 10, "percent_of_heat": 3.6}, {"branch": 3, "at": "q = (1/5, 0, −1/5)", "equivalent_wavevectors": 2, "frequency_cm-1": 45, "speed_km_per_s": 3.6, "lifetime_ps": 4.0, "percent_of_heat": 3.5}, {"branch": 3, "at": "q = (0, 1/5, 0)", "equivalent_wavevectors": 2, "frequency_cm-1": 42, "speed_km_per_s": 3.6, "lifetime_ps": 3.5, "percent_of_heat": 3.0}, {"branch": 2, "at": "q = (1/5, 0, −1/5)", "equivalent_wavevectors": 2, "frequency_cm-1": 26, "speed_km_per_s": 2.2, "lifetime_ps": 9.1, "percent_of_heat": 3.0}, {"branch": 3, "at": "q = (0, 1/5, −1/5)", "equivalent_wavevectors": 2, "frequency_cm-1": 43, "speed_km_per_s": 3.5, "lifetime_ps": 3.5, "percent_of_heat": 2.9}, {"branch": 2, "at": "q = (0, 1/5, −1/5)", "equivalent_wavevectors": 2, "frequency_cm-1": 26, "speed_km_per_s": 2.3, "lifetime_ps": 7.9, "percent_of_heat": 2.8}], "heat_capacity_weighted_anharmonic_linewidth_percent_of_frequency": 7.3, "cubic_forces_at_classical_thermal_displacements_percent_of_harmonic": 22, "four_phonon_percent_of_heat_carrying_phonons_scattering": 16, "tunnelling_percent_of_conductivity": 54}, "ground_state": {"method": "r²SCAN+U", "program": "dft", "energy_above_hull_meV_per_atom": 19, "magnetic_order": "ferromagnetic", "kind_of_order_is_decided_in_this_method": false}, "notes_on_the_results": {"notes": ["The direction of the lowest principal value lies 39° from a.", "The conductivity would be 10% higher without four-phonon scattering, and unchanged in the relaxation-time approximation.", "Our own correction for the longest sound waves, which phono3py's mesh samples poorly, gives 10% of the conductivity.", "The grains' walls are taken to scatter every phonon. The conductivity in grains includes 0.45 W/(m K) of tunnelling, which was calculated again with the walls' scattering added to the modes' widths. The values by axis within one grain include tunnelling.", "Tunnelling isn't calculated again for the mean values without four-phonon scattering and with one isotope of each element, but is held at 0.45 W/(m K).", "By the fitted force constants, the lowest optical mode at Γ is 61 cm⁻¹, with 89% of its kinetic energy on Ba (46% on Ba2 and 22% on Ba4); and the lowest mode of the waves that double the cell, at q = (0, 1/2, 0), is 41 cm⁻¹, with 78% of its kinetic energy on Ba (43% on Ba2 and 23% on Ba4) and 15% on O. A mode can be low because its atoms are heavy, so these shares needn't show which atom is held most loosely.", "At 600 K its phonons are strongly damped. Heat then also shifts their frequencies, which is left out, and can change the value by a third or more.", "A separate calculation of its harmonic spectrum, by frozen waves, found no imaginary mode at its own wavevectors.", "The remaining notes are on the crystal's structure and ground state.", "The crystal's relaxation began in space group R-3 with 32 atoms in the primitive cell, and didn't keep that symmetry.", "The magnetic order is undecided, since the lowest states are too close to rank with confidence. The spins lie 8.1 Å or more apart and hardly couple, so they would be paramagnetic at all but the lowest temperatures.", "In our tests on oxides of tetravalent or pentavalent Cr, so narrow a gap in r²SCAN with a U was typically a quarter of HSE06's. So it may be several times too narrow, though the only one that we could set against measurement was too wide."]}, "run_times": {"this_property": ["Drawing of randomly displaced supercells: 7 s on 4 vCPUs (AMD EPYC).", "r²SCAN+U single point, 146 runs (spin-polarised): from 22 s (96 atoms, 4 k-points) to 20 min (128 atoms, 2×2×2 k-mesh) on 16 vCPUs, summing to 7.1 h.", "PBEsol+U single point, 6 runs (32 atoms, spin-polarised): from 20 s to 36 s (both of those: 3×3×3 k-mesh) on 16 vCPUs, summing to 2.7 min.", "PBEsol+U search for the lowest filling of the orbitals (32 atoms, 8 k-points, spin-polarised, light settings): 7.2 min on 4 vCPUs (Intel Xeon).", "PBEsol+U relaxation, 2 runs (32 atoms, spin-polarised): 44 s (48 k-points, 10 steps) and 69 s (96 k-points, 2 steps) on 16 vCPUs.", "PBEsol+U single point with band energies, 2 runs (32 atoms, 96 k-points, spin-polarised): 93 s (bands at 98 k-points) and 2.8 min (bands at 199 k-points) on 16 vCPUs (Intel Xeon).", "PBEsol+U DFPT permittivity and Born charges with their ground state (32 atoms, 96 k-points, further k-points of its own for the field's response, spin-polarised): 15 min on 16 vCPUs (Intel Xeon).", "phono3py and FourPhonon, phonon Boltzmann transport with three-phonon scattering and randomly sampled four-phonon processes, after a fit of force constants to given forces (32 atoms, 125 three-phonon q-points): 37 min on 32 vCPUs (AMD EPYC).", "Together these used 141 vCPU-hours."]}}